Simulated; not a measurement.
{"step": "CH3OH* → CH2OH* + H*", "face": "Co(0001)", "about": "Part of a network of reactions for the thermal atomic layer deposition of Co on itself. The slab was cut from the crystal at rev-vdW-DF2's lattice (a = 2.478, c = 4.003 Å), and is 6.0 Å thick, with its lowest 50% of atoms held. It's a magnet in rev-vdW-DF2, with up to 1.7 μB on an atom, and the learned potentials that proposed its structures take no spin. In rev-vdW-DF2's tests of this slab with Cl, CO and an adatom, a finer k-mesh than the energies' moved an energy of adsorption by up to 0.02 eV (1.2%), a wider cell (where the site was the same) by 0.01 eV (0.7%), and more held layers by 0.02 eV (0.9%), where the percentages are of those energies' mean size. r²SCAN+rVV10 makes the clean slab a stronger magnet than rev-vdW-DF2 does (1.80 μB an atom against 1.67), and can stand apart on it: counted from CH₄ and H₂, it puts a C atom 0.67 eV higher, against at most 0.13 on the pure metals without spin.", "method": "Plane-wave PAW DFT in our DFT code. rev-vdW-DF2 made the structures and vibrations, from starts that learned potentials proposed, and r²SCAN+rVV10, optB88-vdW and RPBE are single points on those structures. optB88-vdW is close kin to rev-vdW-DF2, so their agreement shows little, and RPBE has no dispersion, so it binds large fragments too weakly. A star marks what is adsorbed. Each fragment is alone in its cell on a clean face, where a film that grows is crowded and rough. Energies are electronic, with no zero-point energy unless they say so. The slab is Co64, with its lowest 32 atoms held, in a cell of 0.85 nm² by 22.5 Å, with a dipole correction. Its k-mesh is 2×2 shifted for structures and 3×3 shifted for energies, which are extrapolated from a Gaussian smearing of 0.2 eV. Each energy had a search for lower electronic states. rev-vdW-DF2's also tested for a magnet, and the other methods have spin only where it found one. Wavenumbers are with the slab held still, so by the reduced mass the stretch of a bond to one of its atoms is too low, by up to about half where that atom is much the lighter. Reactants and products are each at their lowest found, and apart, from runs that aren't among those timed here. Free molecules and solids were relaxed in rev-vdW-DF2 too, in cells and meshes of their own, and each method has one cutoff for them and the slab. Atoms count as bonded within 1.22 times the sum of their covalent radii plus 0.1 Å, and hollows of different stacking aren't told apart.", "search": "The learned potential PET-MAD began 18 scans and 40 guesses with the bonds half made, and refined the lowest, which it also tried at 24 other places. Another learned potential climbed from 32 copies of the lowest tops. DFT tried 2 of the lowest paths, and a lower one may exist. Moves between sites and conformers are taken to be faster than the step. One calculator jumped between all these structures, which is the likely cause of any warning on its trajectory's energy.", "known_errors": ["Against 15 barriers of small molecules on Ru, Rh, Ir and NiAl, derived from measurements (three are those of functionals that match molecular beams, one of them RPBE), the mean absolute error was 0.41 eV (46% of the mean size) in rev-vdW-DF2, 0.50 (55%) in r²SCAN+rVV10, 0.35 (39%) in optB88-vdW and 0.16 (18%) in RPBE. On average rev-vdW-DF2 put the 7 from the gas 0.56 eV (77%) too low, the 5 splittings on the surface 0.29 eV (31%) too low and the 3 recombinations 0.28 eV (22%) too high. In rev-vdW-DF2, 29 differences between them of over 0.2 eV (0.87 on average) were 58% off, and 86% had the right sign. So rev-vdW-DF2 missed our pass mark (0.2 eV and 25%, with differences under 50% off and 85% right in sign). RPBE met it. Trends between faces are barely tested. No measured case had a halogen, a precursor or a large ligand, or was on Mo or a silicide.", "A random 162 steps were searched again on PET-MAD alone, about three times as hard and from another seed. In rev-vdW-DF2 its top was over 0.1 eV lower (about 14% of a typical barrier) in 24, and that much higher in 11. Only 10 of the lower ones were converged saddles that lead to the products, and those were at most 0.5 eV lower.", "As a test of the program alone, VASP made r²SCAN+rVV10 single points on the same structures for 1099 steps of smaller fragments without spin. Its barriers differed from our DFT code's by a mean 0.004 eV (0.6% of their mean size), and by at most 0.03."], "outcome": "The top is a saddle that was converged on DFT's forces, with a negative curvature along its mode. DFT relaxations from its two sides gave the structures before and after it. Those could stop at 0.05 eV/Å, so either may be a shelf and no true minimum.", "top_above_the_reactants_eV": {"rev-vdW-DF2": 0.86, "r²SCAN+rVV10": 0.94, "optB88-vdW": 0.97, "RPBE": 1.14, "range": "0.28 eV, 29% of their mean size (0.11 eV without RPBE)"}, "top_above_the_free_molecule_eV": {"rev-vdW-DF2": 0.29, "r²SCAN+rVV10": 0.24, "optB88-vdW": 0.35, "RPBE": 1.14, "range": "0.90 eV, 178% of their mean size (0.11 eV without RPBE)", "signs": "agree"}, "reaction_energy_eV": {"rev-vdW-DF2": 0.03, "r²SCAN+rVV10": -0.05, "optB88-vdW": 0.16, "RPBE": 0.41, "range": "0.46 eV, 283% of their mean size (0.21 eV without RPBE)", "signs": "differ"}, "rates": {"about": "By transition-state theory, at kT/h over the highest in free energy of the top and the two sides, with no tunnelling, diffusion or count of equivalent paths. Where two fragments meet, a constant is per site, and is to be multiplied by both coverages. The adsorbate's atoms vibrate harmonically on a rigid slab, with imaginary modes and those under 50 cm⁻¹ raised to that, which understates the entropy of what is loosely bound.", "°C": [200, 300, 400], "forward": {"rev-vdW-DF2_zero_point_change_to_the_top_eV": -0.17, "rev-vdW-DF2_prefactor_over_the_top_at_300_°C_per_s": "6.1e+11", "log10_rate_constant_per_s": {"rev-vdW-DF2": [4.4, 5.7, 6.7], "r²SCAN+rVV10": [3.6, 5.0, 6.1], "optB88-vdW": [3.3, 4.8, 5.9], "RPBE": [1.5, 3.3, 4.6], "range": [2.9, 2.4, 2.1], "range_without_RPBE": [1.1, 0.9, 0.8]}}, "backward": {"rev-vdW-DF2_zero_point_change_to_the_top_eV": 0.01, "rev-vdW-DF2_prefactor_over_the_top_at_300_°C_per_s": "1.6e+13", "log10_rate_constant_per_s": {"rev-vdW-DF2": [4.3, 5.9, 7.0], "r²SCAN+rVV10": [2.5, 4.4, 5.8], "optB88-vdW": [4.5, 6.1, 7.2], "RPBE": [5.3, 6.7, 7.7], "range": [2.8, 2.3, 1.9], "range_without_RPBE": [2.0, 1.7, 1.4]}}, "from_the_gas": {"about": "Of an ideal gas that is trapped at every collision, and then either leaves or takes this step, on 15 sites a nm².", "collisions_per_site_and_s_at_10_Pa": [14000.0, 13000.0, 12000.0], "log10_chance_per_collision": {"rev-vdW-DF2": [-6.0, -5.6, -5.2], "r²SCAN+rVV10": [-5.5, -5.1, -4.9], "optB88-vdW": [-6.7, -6.2, -5.7], "RPBE": [-15.1, -13.1, -11.6], "range": [9.6, 8.0, 6.7], "range_without_RPBE": [1.2, 1.1, 0.8]}}}, "in_rev-vdW-DF2": {"apart": {"CH3OH*": "O to 1 Co", "CH2OH*": "C to 2 Co; O to 1 Co", "H*": "H to 3 Co"}, "along_the_path": {"before": {"eV_against_the_top_on_the_structures_mesh": -0.84, "parting_C1–H2_Å": 1.1, "bonded": "O to 1 Co"}, "top": {"eV_against_the_top_on_the_structures_mesh": 0.0, "parting_C1–H2_Å": 1.52, "bonded": "C to 1 Co; H to 1 Co; O to 1 Co"}, "after": {"eV_against_the_top_on_the_structures_mesh": -0.78, "parting_C1–H2_Å": 2.66, "bonded": "C to 2 Co; H to 3 Co; O to 1 Co"}}, "at_the_top": {"bonds_to_the_slab_Å": {"C1–Co(s)": [2.13], "H2–Co(s)": [1.57], "O5–Co(s)": [2.19]}, "own_bonds_Å": {"C1–H3": 1.1, "C1–H4": 1.1, "C1–O5": 1.44, "O5–H6": 0.98}, "bader_charge_e": -0.19, "bader_charges_e": {"C1": 0.28, "H2": -0.09, "H3": 0.07, "H4": 0.04, "O5": -1.05, "H6": 0.56}, "work_function_eV": {"clean": 5.21, "with_it": 4.46}, "d_band_centre_of_the_bonded_atoms_when_clean_eV": -1.39, "moment_of_the_cell_μB": {"clean": 106.89, "with_it": 106.08}, "largest_move_of_a_slab_atom_Å": 0.11, "wavenumbers_cm-1": "937i 107 134 150 226 381 446 524 706 915 1042 1159 1292 1393 1699 2951 3012 3526", "structure_Å": "C1 0.00 0.00 2.17; H2 1.20 0.06 1.23; H3 -0.76 -0.78 2.31; H4 0.73 -0.07 2.99; O5 -0.67 1.27 2.19; H6 -0.02 1.98 2.41; Co(s) 0.24 -0.47 0.11; Co(s) -1.02 1.68 0.07"}}, "notes": ["No barrier was sought between the gas and its adsorbed state."], "run_times": ["a search for a fragment's poses with the learned potential PET-MAD (70 atoms): 255 s on 16 vCPUs (Intel Xeon).", "a search for a step's saddles with the learned potential PET-MAD (70 atoms): 1,161 s on 16 vCPUs (AMD EPYC).", "rev-vdW-DF2 search for a saddle and its ends in our DFT code, with the learned potential PET-MAD choosing the steps (70 atoms): 1,822 s on 16 vCPUs (Intel Xeon).", "rev-vdW-DF2 relaxation of a slab in our DFT code (64 atoms): 82 s on 16 vCPUs (Intel Xeon).", "rev-vdW-DF2 single point on a slab in our DFT code, with a search for lower electronic states, 3 runs (64 to 70 atoms): 138 to 294 s each on 16 vCPUs (AMD EPYC, Intel Xeon).", "r²SCAN+rVV10 single point on a slab in our DFT code, with a search for lower electronic states, 2 runs (64 to 70 atoms): 241 to 288 s each on 16 vCPUs (AMD EPYC).", "optB88-vdW single point on a slab in our DFT code, with a search for lower electronic states, 2 runs (64 to 70 atoms): 277 to 517 s each on 16 vCPUs (Intel Xeon).", "RPBE single point on a slab in our DFT code, with a search for lower electronic states, 2 runs (64 to 70 atoms): 124 to 439 s each on 16 vCPUs (AMD EPYC, Intel Xeon).", "searches for saddles and their ends with a learned potential, and not DFT (70 atoms): 25 s on one shared H100.", "rev-vdW-DF2 force constants of an adsorbate by finite differences in our DFT code (70 atoms): 579 s on 16 vCPUs (AMD EPYC)."]}